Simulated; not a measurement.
{"formula": "Cr5FeIr6", "space_group": "Immm", "property": "electric field gradients and quadrupole couplings", "method": {"name": "r²SCAN", "program": "dft", "known_error": "These runs use the DFT code's usual PAW data, as the ground state did."}, "notes": ["The gradients are for atoms at rest. Vzz is the tensor's principal value of largest size. A coupling is the size of eQVzz/h, for the isotope's tabulated quadrupole moment Q (Stone, IAEA, INDC(NDS)-0833, 2021). A site's number counts its element's sites in the structure's order.", "Spin–orbit coupling is left out, which can move the gradients at and beside Ir. In our tests it moved some heavy elements' by next to nothing, and Bi's in Bi₂Se₃ by over half.", "The gradients are those of the magnetic state, whose order, uneven filling of the orbitals or slight distortion can give a site a gradient or an asymmetry that the structure's symmetry forbids. Where it makes a site's atoms differ, the largest is given. An NQR line leaves out the hyperfine field of that order, which would split it.", "The remaining notes are on the crystal's structure and ground state.", "r²SCAN can give a metal moments that are too large, or that the real one lacks, and can choose the wrong order.", "r²SCAN's large moments on Cr made several metals' volumes over 5% too large in our tests."], "caution": "Some of these results are doubtful; see the notes after them.", "values": {"sites": {"Cr1": {"Vzz_1e21_V_per_m2": -0.64, "asymmetry": 0.43, "isotope": "53Cr", "quadrupole_coupling_size_MHz": 2.31, "highest_NQR_line_MHz": 1.19}, "Cr2": {"Vzz_1e21_V_per_m2": -1.07, "asymmetry": 0.19, "isotope": "53Cr", "quadrupole_coupling_size_MHz": 3.89, "highest_NQR_line_MHz": 1.95}, "Cr3": {"Vzz_1e21_V_per_m2": -1.04, "asymmetry": 0.07, "isotope": "53Cr", "quadrupole_coupling_size_MHz": 3.76, "highest_NQR_line_MHz": 1.88}, "Fe": {"Vzz_1e21_V_per_m2": -1.18, "asymmetry": 0.68}, "Ir1": {"Vzz_1e21_V_per_m2": 9.51, "asymmetry": 0.11, "Vzz_axis": "along b", "isotope": "191Ir", "quadrupole_coupling_size_MHz": 188, "highest_NQR_line_MHz": 94.0}, "Ir2": {"Vzz_1e21_V_per_m2": 8.77, "asymmetry": 0.2, "Vzz_axis": "at 40° to its shortest bond (to Fe)", "isotope": "191Ir", "quadrupole_coupling_size_MHz": 173, "highest_NQR_line_MHz": 87.1}}}, "structure": {"cell": {"a": 3.83, "b": 7.341, "c": 11.519}, "sites": [["Cr", "2a", 0, 0, 0], ["Cr", "4i", 0, 0, 0.3295], ["Cr", "4j", 0.5, 0, 0.1637], ["Fe", "2d", 0.5, 0, 0.5], ["Ir", "4h", 0, 0.2441, 0.5], ["Ir", "8l", 0, 0.2532, 0.1656]], "relaxed_in": "r²SCAN", "starting_structure": "a calculated one from the Alexandria database"}, "ground_state": {"method": "r²SCAN", "program": "dft", "energy_above_hull_meV_per_atom": 0, "magnetic_order": "antiferromagnetic"}, "notes_on_the_results": {"notes": ["By Löwdin's projections in the DFT code, Ir1's d orbitals hold 7.97 electrons, and dxy + dx²−y² − (dxz + dyz)/2 − dz² is −0.08, with z along the axis of Vzz; Ir2's d orbitals hold 7.95 electrons, and dxy + dx²−y² − (dxz + dyz)/2 − dz² is −0.07, with z along the axis of Vzz. These counts move charge from anions to cations, so they compare only between sites with like neighbours, and to about 0.03 electron. A positive imbalance makes Vzz more positive, but uneven p orbitals, which aren't counted, often outweigh it.", "The gradient at Ir1 and Ir2 is less sure than the known error says.", "At Cr1, Cr2, Cr3 and Fe, a coarser mesh of k-points may change the gradient by up to a quarter, or by 0.04 × 10²¹ V/m² where it is small."]}, "run_times": {"this_property": ["r²SCAN single point with electric field gradients (24 atoms, 576 k-points, spin-polarised): 1.8 min on 16 vCPUs (Intel Xeon).", "r²SCAN single point with electric field gradients on a coarser k-mesh as a check (24 atoms, 270 k-points, spin-polarised): 2.7 min on 16 vCPUs (Intel Xeon).", "r²SCAN single point (24 atoms, 270 k-points, spin-polarised): 71 s on 16 vCPUs (AMD EPYC).", "Together these used 90 vCPU-minutes."]}}